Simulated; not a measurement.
{"formula": "C10H22Cl4Cu2N2", "space_group": "P2_1/c", "property": "band gap under pressure", "method": {"name": "r²SCAN+rVV10, from cells of slightly less and more volume with the shape and atoms relaxed, at 0 K", "program": "dft", "known_error": "In our tests of r²SCAN on nine mostly stiff crystals without moments, the gap's dE/d ln V was on average 1.0 eV from the measured one and its dE/dP 7 meV per GPa, though a soft crystal's error per GPa can be many times that."}, "notes": ["Its molecules, chains or layers are only weakly bound to one another, so the modulus, and any slope per GPa, is rough.", "The remaining notes are on the crystal's structure and ground state.", "r²SCAN binds monovalent Cu in halides too weakly against divalent Cu and the metal, by 0.3 to 0.5 eV for each Cu atom in our tests against measurement. So it makes the real CuCl, CuBr and CuI unstable, and halides with less Cu too stable.", "r²SCAN+rVV10 puts Cu's and Ag's filled d levels too high, so such a compound's gap is typically 0.6 to 1.1 eV too narrow, and can close."], "caution": "Some of these results are doubtful; see the notes after them.", "values": {"gap_slope_with_pressure_meV_per_GPa": 204, "gap_slope_with_log_volume_eV": -3.44, "least_direct_gap_slope_with_log_volume_eV": -3.52, "hydrostatic_bulk_modulus_GPa": 16.8}, "structure": {"cell": {"a": 8.453, "b": 15.594, "c": 5.835, "beta": 99.29}, "sites": [["N", "4e", 0.1655, 0.1334, 0.2425], ["H", "4e", 0.0245, 0.024, 0.254], ["H", "4e", 0.093, 0.1591, 0.0999], ["H", "4e", 0.1256, 0.1564, 0.3899], ["H", "4e", 0.1682, 0.0175, 0.0641], ["H", "4e", 0.2394, 0.0131, 0.5956], ["H", "4e", 0.249, 0.573, 0.9037], ["H", "4e", 0.3328, 0.2324, 0.2552], ["H", "4e", 0.3619, 0.146, 0.0688], ["H", "4e", 0.4219, 0.1394, 0.6011], ["H", "4e", 0.4322, 0.6446, 0.0819], ["H", "4e", 0.4648, 0.0045, 0.2361], ["Cu", "4e", 0.1879, 0.7334, 0.7388], ["C", "4e", 0.1481, 0.0382, 0.2359], ["C", "4e", 0.2668, 0.504, 0.9239], ["C", "4e", 0.3331, 0.1628, 0.2392], ["C", "4e", 0.4389, 0.0226, 0.4089], ["C", "4e", 0.4486, 0.1202, 0.4304], ["Cl", "4e", 0.0473, 0.168, 0.7154], ["Cl", "4e", 0.2851, 0.6588, 0.4607]], "relaxed_in": "r²SCAN+rVV10", "starting_structure": "a measured one from the Crystallography Open Database"}, "ground_state": {"method": "r²SCAN+rVV10", "program": "dft", "energy_above_hull_meV_per_atom": 69, "band_gap_eV": 3.11, "magnetic_order": "none"}, "notes_on_the_results": {"notes": ["With 2% less and more volume (steps of 0.02 in ln V), and the shape and atoms relaxed, the pressure changes by +0.36 and −0.31 GPa, which is a bulk modulus of 16.8 GPa. Each 1% of volume changes a by 0.17%, b by 0.42% and c by 0.38%, and the angles too.", "The r²SCAN+rVV10 gap changes by +69 meV when squeezed and by −68 meV when stretched, so dE/d ln V is −3.44 eV and dE/dP is 204.1 meV per GPa.", "The least direct gap changes by +71 meV when squeezed and by −70 meV when stretched, so its dE/d ln V is −3.52 eV and its dE/dP is 208.7 meV per GPa.", "Its elastic constants didn't settle whether the structure is mechanically stable, and these results are for it with its symmetry kept."]}, "run_times": {"this_property": ["r²SCAN+rVV10 relaxation in a fixed cell, 7 runs (80 atoms, 56 k-points): from 44 s (1 step) to 2.5 min (8 steps) on 16 vCPUs, summing to 8.4 min.", "r²SCAN+rVV10 single point with band energies, 3 runs (80 atoms, 12 k-points): from 18 s to 43 s (both of those: bands at 46 k-points) on 16 vCPUs, summing to 84 s.", "Together these used 2.6 vCPU-hours."]}}